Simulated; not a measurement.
{"formula": "Sb2TeSe2", "space_group": "R3m", "property": "band gap under pressure", "method": {"name": "r²SCAN+rVV10, from cells of slightly less and more volume with the shape and atoms relaxed, at 0 K", "program": "dft", "known_error": "In our tests of r²SCAN on nine mostly stiff crystals without moments, the gap's dE/d ln V was on average 1.0 eV from the measured one and its dE/dP 7 meV per GPa, though a soft crystal's error per GPa can be many times that."}, "notes": ["Its molecules, chains or layers are only weakly bound to one another, so the modulus, and any slope per GPa, is rough.", "The remaining notes are on the crystal's structure and ground state.", "The ground state's two gaps alone don't show whether spin–orbit coupling has inverted the bands.", "Without spin–orbit coupling, a narrow gap in r²SCAN+rVV10 of a compound of Sb, Te, Hg or Tl can be too wide as well as too narrow.", "With spin–orbit coupling a gap in r²SCAN+rVV10 is usually too narrow, unless the bands are inverted, so it needn't be nearer the real one than the gap without."], "caution": "Some of these results are doubtful; see the notes after them.", "values": {"gap_slope_with_pressure_meV_per_GPa": -88.2, "gap_slope_with_log_volume_eV": 2.72, "least_direct_gap_slope_with_log_volume_eV": 2.88, "hydrostatic_bulk_modulus_GPa": 30.8}, "structure": {"cell": {"a": 4.116, "c": 29.681}, "sites": [["Sb", "3a", 0, 0, 0], ["Sb", "3a", 0, 0, 0.2097], ["Te", "3a", 0, 0, 0.3928], ["Se", "3a", 0, 0, 0.6041], ["Se", "3a", 0, 0, 0.8258]], "relaxed_in": "r²SCAN+rVV10", "starting_structure": "a calculated one from the Materials Project"}, "ground_state": {"method": "r²SCAN+rVV10", "program": "dft", "energy_above_hull_meV_per_atom": 9, "band_gap_eV": 0.55, "band_gap_with_spin_orbit_eV": 0.22, "magnetic_order": "none"}, "notes_on_the_results": {"notes": ["With 2% less and more volume (steps of 0.02 in ln V), and the shape and atoms relaxed, the pressure changes by +0.69 and −0.54 GPa, which is a bulk modulus of 30.8 GPa. Each 1% of volume changes a by 0.16% and c by 0.69%.", "The r²SCAN+rVV10 gap changes by −60 meV when squeezed and by +48 meV when stretched, so dE/d ln V is 2.72 eV and dE/dP is −88.2 meV per GPa.", "The least direct gap changes by −60 meV when squeezed and by +55 meV when stretched, so its dE/d ln V is 2.88 eV and its dE/dP is −93.4 meV per GPa.", "Spin–orbit coupling more than halves the gap in r²SCAN+rVV10, so these values, which leave it out, may be far off.", "The remaining notes are on the crystal's structure and ground state.", "Learned potentials relaxed some other structures of this formula and put them higher, and DFT didn't calculate them, so one may still be lower."]}, "run_times": {"this_property": ["r²SCAN+rVV10 relaxation in a fixed cell, 5 runs (5 atoms, 338 k-points): from 8 s (1 step) to 35 s (5 steps) on 16 vCPUs (AMD EPYC), summing to 1.9 min.", "r²SCAN+rVV10 single point with band energies, 3 runs (5 atoms): from 23 s to 26 s (both of those: 200 k-points, bands at 31 k-points) on 4 vCPUs (AMD EPYC), summing to 72 s.", "Together these used 36 vCPU-minutes."]}}